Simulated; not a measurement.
{"formula": "Ba2ZnAsN", "space_group": "P2_1/m", "property": "lattice thermal conductivity", "of": {"temperature_K": 600}, "method": {"name": "the phonons' Boltzmann equation with three-phonon, four-phonon and isotope scattering, and wave-like tunnelling between branches, on forces from r²SCAN+rVV10", "program": "The DFT code, phono3py 4.13 and FourPhonon 1.3, with our own scripts for the force constants", "known_error": "In our test of r²SCAN near 300 K on 7 crystals with such strongly damped phonons, it was typically a factor of 1.4 from the measured value, and mostly too low."}, "notes": ["The crystal is taken as perfectly ordered, and any mixing of its elements on one kind of site, as in a solid solution, would usually lower the conductivity, and greatly if their masses differ widely.", "The conductivity is a mean over directions, for the perfect lattice as it is at 0 K, whether or not that survives to this temperature.", "The force constants were fitted to the forces in 142 randomly displaced supercells, with Born charges found by perturbation theory with r²SCAN.", "The strongest bonds set the cubic forces' share, which says little of a loosely held atom.", "The carriers' medians are weighted by the heat that each mode carries, and that of the free path needn't be the product of the other two. These medians follow whichever modes still carry the heat, so more scattering can raise them.", "Branches are counted from the lowest at each wavevector.", "The phonons' mesh has 945 wavevectors, and a listed mode's share of the heat is that of all its equivalent wavevectors together. The modes nearest Γ also stand for the longer waves that the mesh misses, so their shares, and those of the lowest frequencies, depend on the mesh.", "Tunnelling between branches is in the conductivity, and is left out of the shares of the heat and of the medians.", "An element's sites are numbered in the order in which the structure lists them.", "Wavevectors q are in the reciprocal axes of the conventional cell."], "caution": "Some of these results are doubtful; see the notes after them.", "structure": {"cell": {"a": 7.117, "b": 4.17, "c": 9.127, "beta": 108.38}, "sites": [["Ba", "2e", 0.1846, 0.25, 0.379], ["Ba", "2e", 0.2083, 0.25, 0.9636], ["Zn", "2e", 0.5405, 0.25, 0.7502], ["As", "2e", 0.6603, 0.25, 0.3015], ["N", "2e", 0.8237, 0.25, 0.8279]], "relaxed_in": "r²SCAN+rVV10", "starting_structure": "a calculated one from the Alexandria database"}, "values": {"conductivity_W_per_m_K": 1.3, "conductivity_by_axis_W_per_m_K": {"a": 1.1, "b": 1.7, "c": 0.98}, "principal_conductivities_W_per_m_K": [0.92, 1.2, 1.7], "isotopically_pure_conductivity_W_per_m_K": 1.3, "conductivity_in_100_nm_grains_W_per_m_K": 1.1, "conductivity_by_axis_within_one_100_nm_grain_W_per_m_K": {"a": 0.84, "b": 1.5, "c": 0.75}, "frequency_below_which_heat_is_carried_in_100_nm_grains_cm-1": {"50%": 47, "90%": 127}, "percent_of_heat_by_the_lowest_three_branches_in_100_nm_grains": 62, "lattice_thermal_diffusivity_mm2_per_s": 0.82, "isochoric_heat_capacity_MJ_per_m3_K": 1.58, "heat_carriers": {"median_free_path_nm": 12, "median_speed_km_per_s": 2.0, "median_lifetime_ps": 5.9, "percent_of_heat_capacity_that_carries_half_the_heat": 1.2}, "frequency_below_which_heat_is_carried_cm-1": {"50%": 40, "90%": 111}, "percent_of_heat_by_frequency_cm-1": {"0 to 25": 29, "25 to 50": 33, "50 to 75": 18, "75 to 100": 8, "100 to 125": 4, "125 to 150": 2, "150 to 175": 0, "175 to 200": 0, "200 to 225": 0, "225 to 250": 1, "over 250": 4}, "percent_of_heat_by_branch": {"1": 23, "2": 24, "3": 23, "4": 5, "5": 4, "6": 2, "7 to 30": 20}, "modes_that_carry_the_most_heat": [{"branch": 3, "at": "q = (0, 1/15, 0)", "equivalent_wavevectors": 2, "frequency_cm-1": 23, "speed_km_per_s": 4.3, "lifetime_ps": 26, "percent_of_heat": 2.7}, {"branch": 3, "at": "q = (0, 0, 1/7)", "equivalent_wavevectors": 2, "frequency_cm-1": 20, "speed_km_per_s": 3.8, "lifetime_ps": 30, "percent_of_heat": 2.3}, {"branch": 2, "at": "q = (1/9, 0, 0)", "equivalent_wavevectors": 2, "frequency_cm-1": 12, "speed_km_per_s": 2.2, "lifetime_ps": 85, "percent_of_heat": 2.2}, {"branch": 1, "at": "q = (0, 0, 1/7)", "equivalent_wavevectors": 2, "frequency_cm-1": 11, "speed_km_per_s": 2.1, "lifetime_ps": 84, "percent_of_heat": 2.0}, {"branch": 3, "at": "q = (1/9, 1/15, 0)", "equivalent_wavevectors": 4, "frequency_cm-1": 30, "speed_km_per_s": 3.8, "lifetime_ps": 14, "percent_of_heat": 1.9}, {"branch": 3, "at": "q = (1/9, 0, −1/7)", "equivalent_wavevectors": 2, "frequency_cm-1": 23, "speed_km_per_s": 3.5, "lifetime_ps": 26, "percent_of_heat": 1.9}, {"branch": 2, "at": "q = (0, 1/15, 1/7)", "equivalent_wavevectors": 4, "frequency_cm-1": 17, "speed_km_per_s": 2.3, "lifetime_ps": 33, "percent_of_heat": 1.6}, {"branch": 3, "at": "q = (1/9, 0, 0)", "equivalent_wavevectors": 2, "frequency_cm-1": 21, "speed_km_per_s": 3.8, "lifetime_ps": 21, "percent_of_heat": 1.6}], "heat_capacity_weighted_anharmonic_linewidth_percent_of_frequency": 5.4, "cubic_forces_at_classical_thermal_displacements_percent_of_harmonic": 30, "four_phonon_percent_of_heat_carrying_phonons_scattering": 13, "tunnelling_percent_of_conductivity": 12}, "ground_state": {"method": "r²SCAN+rVV10", "program": "dft", "energy_above_hull_meV_per_atom": 0, "magnetic_order": "none"}, "notes_on_the_results": {"notes": ["The direction of the lowest principal value lies 26° from c.", "The conductivity would be 17% higher without four-phonon scattering, and 1% lower in the relaxation-time approximation.", "Our own correction for the longest sound waves, which phono3py's mesh samples poorly, gives 10% of the conductivity.", "The grains' walls are taken to scatter every phonon. The conductivity in grains includes 0.16 W/(m K) of tunnelling, which was calculated again with the walls' scattering added to the modes' widths. The values by axis within one grain include tunnelling.", "Tunnelling isn't calculated again for the mean values without four-phonon scattering and with one isotope of each element, but is held at 0.16 W/(m K).", "By the fitted force constants, the lowest optical mode at Γ is 57 cm⁻¹, with 68% of its kinetic energy on Ba (53% on Ba1 and 15% on Ba2), 20% on Zn and 11% on As; and the lowest mode of the waves that double the cell, at q = (0, 0, 1/2), is 32 cm⁻¹, moving the atoms mostly along a, with 63% of its kinetic energy on Ba (45% on Ba2 and 18% on Ba1), 17% on Zn and 16% on As. Under 40 cm⁻¹ the fit can be off by tens of cm⁻¹, and can hide a weak instability. A mode can be low because its atoms are heavy, so these shares needn't show which atom is held most loosely.", "At 600 K its phonons are strongly damped. Heat then also shifts their frequencies, which is left out, and can change the value by a third or more.", "A separate calculation of its harmonic spectrum, by frozen waves, found no imaginary mode at its own wavevectors.", "The remaining notes are on the crystal's structure and ground state.", "At its size, the gap in r²SCAN+rVV10 is typically 20 to 40% too narrow, by our tests, and can be under half the real one."]}, "run_times": {"this_property": ["Drawing of randomly displaced supercells: 2 s on 4 vCPUs (AMD EPYC).", "r²SCAN+rVV10 single point, 144 runs: from 5 s (30 atoms, 2×2×2 k-mesh) to 35 s (50 atoms, 24 k-points) on 16 vCPUs (AMD EPYC), summing to 28 min.", "r²SCAN+rVV10 single point, 2 runs (40 atoms, 4 k-points): 16 to 19 s each on 4 vCPUs (AMD EPYC).", "r²SCAN DFPT permittivity and Born charges with their ground state (10 atoms, 96 k-points, 260-point k-mesh for the density and further k-points of its own for the field's response): 1.9 min on 16 vCPUs (AMD EPYC).", "phono3py and FourPhonon, phonon Boltzmann transport with three-phonon scattering and randomly sampled four-phonon processes, after a fit of force constants to given forces (10 atoms, 945 three-phonon q-points): 6.2 min on 16 vCPUs (AMD EPYC).", "Together these used 9.6 vCPU-hours."]}}